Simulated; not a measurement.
{"formula": "Sc4Pt2In5", "space_group": "P2/m", "property": "orbital make-up of the electronic states", "method": {"name": "r²SCAN, with Löwdin's projections of the states", "program": "our DFT code", "known_error": "In our tests on 61 crystals, our DFT code and VASP agreed within 0.05 eV on a centre and 1 point on a share nine times in ten, but another choice of orbitals often changes a share by 10 to 60% of itself, and typically moves a centre by 0.1 eV, or by 0.3 for an early metal's d and 0.7 for a metal's p."}, "notes": ["Our DFT code projects the states on free atoms' orbitals, made orthogonal by Löwdin's method, and our own script averages over energy, so counts and shares are approximate.", "A shell's centre is the mean energy of the middle 80% of its filled states, over all its element's atoms, and its marks are the means around their 10% and 90% points. Its count includes its share of the bonds, so a formally empty shell has one too.", "Energies are from the Fermi level, and states are counted down to −12 eV, or −17 for Sc 3d, In 5s and In 5p. A shell may have gaps between its marks, so its centre is a mean and needn't be a level. Weight in a distant band can pull a mark far out, and the centre too.", "Densities of states are of both spins, and are converged to about 5%, except beside narrow peaks and in dips. Those at the Fermi level are averaged over about 0.1 eV, so beside a steep edge they take in its tail.", "The rest of the states lies in shells that aren't named, such as most elements' outer s, or in no orbital, as between the atoms. Most metals' empty p shells aren't projected on, so their neighbours' counts and shares take in part of that weight.", "The d shell of Sc is wide enough to take in part of the neighbours' states, so its weight in the filled states and at the Fermi level can be too high.", "These states are calculated without spin–orbit coupling, which would split In 5p and Pt 5d."], "values": {"filled_shells": {"Sc 3d": {"electrons_per_atom": 1.8, "centre_eV": -2.17, "lower_mark_eV": -5.3, "upper_mark_eV": -0.3}, "Pt 5d": {"electrons_per_atom": 8.9, "centre_eV": -3.84, "lower_mark_eV": -5.1, "upper_mark_eV": -2.4}, "In 5s": {"electrons_per_atom": 1.2, "centre_eV": -5.65, "lower_mark_eV": -8.2, "upper_mark_eV": -2.1}, "In 5p": {"electrons_per_atom": 2.3, "centre_eV": -2.74, "lower_mark_eV": -6.7, "upper_mark_eV": -0.5}}, "states_at_the_fermi_level_per_eV_per_atom": 0.52, "mean_states_per_eV_per_atom_in_ranges_from_the_fermi_level": {"−1.5 to 0 eV": 0.56, "−0.3 to 0 eV": 0.55, "0 to 0.3 eV": 0.49, "0 to 1.5 eV": 0.54}, "shares_at_the_fermi_level_percent": {"Sc 3d": 52, "In 5p": 30, "Pt 5d": 5, "In 5s": 3, "the rest": 10}, "states_at_the_fermi_level_per_eV_per_atom_of_its_element": {"Sc 3d": 0.74, "Pt 5d": 0.14, "In 5s": 0.039, "In 5p": 0.34}}, "structure": {"cell": {"a": 7.542, "b": 3.335, "c": 9.405, "beta": 94.17}, "sites": [["Sc", "2m", 0.288, 0, 0.5642], ["Sc", "2m", 0.3111, 0, 0.1456], ["Pt", "2n", 0.4213, 0.5, 0.3601], ["In", "1b", 0, 0.5, 0], ["In", "2n", 0.0385, 0.5, 0.3302], ["In", "2n", 0.3425, 0.5, 0.8604]], "relaxed_in": "r²SCAN", "starting_structure": "a calculated one from the Alexandria database"}, "ground_state": {"method": "r²SCAN", "program": "our DFT code", "energy_above_hull_meV_per_atom": 23, "magnetic_order": "none"}, "notes_on_the_results": {"notes": ["Within 1.5 eV of the Fermi level the density of states, per eV and atom and averaged over about 0.1 eV, is highest (0.84) at +1.30 eV. Within 1.5 eV of the Fermi level it is lowest (0.40) at +0.50 eV."]}, "run_times": {"this_property": ["Our DFT code, r²SCAN single point with density of states (11 atoms, 220 k-points, 1,260-point k-mesh for the density of states): 43 s on 16 vCPUs (AMD EPYC)."]}}